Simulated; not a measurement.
{"material": "Fm-3m Au(111) on P2₁/c MoO₂(100)", "family": "joints between two conductors", "design": {"substrate": "MoO2", "film": "Au", "fit": 1}, "method": "One abrupt interface between two stoichiometric slabs in vacuum, at 0 K, with the film strained to the substrate. Indices are on the axes of each space group's standard setting. Each crystal was relaxed beforehand in r²SCAN+rVV10 in VASP. The learned potential PET-MAD ranked its faces and endings, and with D3 chose the arrangement, and but for magnetic metals and some other magnets set the film's thinning and inner displacements and each slab's far face, which DFT holds as they are. r²SCAN+rVV10 in our DFT code (PAW, 480 eV, dipole correction) relaxed up to 6 Å on each side of the interface, and the same atoms of each slab alone, for up to three pairs of endings. The values are those of the pair with the highest work of separation less the cost of its two cuts, which is the potential's less what the bare slabs gain in DFT.", "check_against_measurements": {"summary": "The works were compared with published values for 30 pairs. The 6 pairs of solid elements, whose values rest on estimated surface energies, were 0.27 J/m² off (root mean square), but the 24 of a metal on a carbide, nitride or boride, mostly measured as liquid drops and then raised by 28% (the median by which the solid metals' calculated surface energies exceed their liquids' measured surface tensions), were 1.3 J/m² too high on average, and their differences hardly beat predicting none (1.15 against 1.26 J/m²). The work functions of 41 faces, nearly all of elements, were 0.31 eV off, and 0.11 eV too low on average. Works between other compounds, and the distance, are unchecked. About a fifth of the library was added after this comparison: most of its magnets, ordered alloys and semimetals, every crystal of over 24 atoms, and those with Pr, Nd or a noble gas.", "properties": {"work of separation": {"bar": "missed, with an error in a change of 1.18 J/m², against a bar of 0.45 and 1.44 for predicting no change", "least_change_taken_as_resolved": "1.45 J/m²"}, "contact potential": {"bar": "missed, with an error in a change of 0.41 eV, against a bar of 0.30 and 0.82 for predicting no change", "least_change_taken_as_resolved": "0.45 eV"}}}, "warnings": ["Nothing tests whether the two crystals would react, or whether this interface could be grown. Other faces, endings or oxygen contents can give very different values."], "substrate": {"formula": "MoO2", "space_group": "P2_1/c", "lattice_lengths_A": [5.534, 4.865, 5.636], "face": "(100)", "cells_in_the_ending": 1, "outer_planes_before_relaxing": "O₂, Mo₂ at 0.8 Å, O₂ at 1.3 Å, O₂ at 2.4 Å", "bare_work_function_eV": 4.32}, "film": {"formula": "Au", "space_group": "Fm-3m", "lattice_lengths_A": [4.112, 4.112, 4.112], "face": "(111)", "cells_in_the_ending": 1, "outer_planes_before_relaxing": "Au, Au at 2.4 Å", "note": "The lattice lengths are the unstrained crystal's, and the bare levels the strained film's.", "bare_work_function_eV": 5.36}, "fit": "4 cells of Au(111) on 1 of MoO₂(100), with [1-21] along [010], in 27.4 Å² and 56 atoms; the film is strained by −3.1% and −3.4% in the plane and +4.3% along its normal", "values": {"work_of_separation_J_per_m2": 1.08, "shortest_distance_across_A": 2.43, "contact_potential_eV": 1.04}, "standard_errors": {}, "definitions": {"work_of_separation_J_per_m2": "The energy to part the interface into two relaxed slabs, with the film still strained.", "shortest_distance_across_A": "The shortest distance between an atom of the substrate and one of the film.", "contact_potential_eV": "The film's work function less the substrate's, on the bare faces that join."}, "search": ["the learned potential PET-MAD, with D3's dispersion, relaxed 32 placings, and has a work of separation of 0.92 J/m² for this one", "MoO₂ ends, before relaxing and in one cell of its face, in O₂, Mo₂ at 0.8 Å, O₂ at 1.3 Å, O₂ at 2.4 Å"], "other_endings": [], "bonding": "shortest distance across 2.43 Å (Au–O, the film's atom first); contacts within 1.17 times their covalent radii and 0.7 Å of both atoms' shortest: Au–Mo 7.3 per nm² at 2.93–2.94 Å", "structure": {"cell_A": [[4.865, 0.0, 0.0], [0.0, 5.636, 0.0], [0.0, 0.0, 40.32]], "symbols": "O O Mo Mo O O O O Mo Mo O O O O Mo Mo O O O O Mo Mo O O O O Mo Mo O O O O Mo Mo O O Au Au Au Au Au Au Au Au Au Au Au Au Au Au Au Au Au Au Au Au", "substrate_atoms": 36, "positions_from_the_learned_potential_A": [[1.11, 2.23, 7.46], [1.33, 5.05, 7.46], [0.16, 0.65, 8.2], [2.28, 3.47, 8.2], [3.52, 1.95, 8.67], [3.77, 4.76, 8.67], [1.36, 3.89, 9.81], [1.08, 1.07, 9.82], [4.79, 5.14, 10.37], [2.51, 2.32, 10.38], [3.89, 3.47, 11.13], [3.41, 0.66, 11.13], [0.96, 5.1, 12.17], [1.47, 2.28, 12.16], [0.04, 3.41, 12.96], [2.39, 0.6, 12.96], [3.5, 4.67, 13.52], [3.8, 1.85, 13.52], [1.37, 1.04, 14.6], [1.07, 3.85, 14.6], [4.83, 2.29, 15.16], [2.47, 5.11, 15.16], [3.91, 0.6, 15.93], [3.39, 3.42, 15.94], [0.97, 2.23, 16.98], [1.46, 5.05, 16.98], [0.05, 0.54, 17.76], [2.39, 3.36, 17.76], [3.48, 1.79, 18.28], [3.82, 4.61, 18.28], [1.37, 3.78, 19.39], [1.06, 0.96, 19.39], [4.78, 5.02, 19.99], [2.51, 2.2, 19.99], [3.79, 3.43, 20.55], [3.51, 0.61, 20.55], [0.36, 0.74, 32.86], [3.6, 0.74, 30.31], [4.41, 2.16, 27.83], [0.38, 0.76, 25.33], [3.67, 0.77, 22.99], [0.36, 3.56, 32.86], [3.6, 3.56, 30.31], [4.41, 4.97, 27.83], [0.38, 3.57, 25.33], [3.66, 3.59, 22.99], [2.8, 2.15, 32.86], [1.17, 2.15, 30.31], [1.98, 3.56, 27.83], [2.79, 2.16, 25.36], [1.27, 2.18, 22.6], [2.8, 4.97, 32.86], [1.17, 4.97, 30.31], [1.98, 0.75, 27.83], [2.78, 4.98, 25.34], [1.18, 5.0, 22.6]], "relaxed_positions_A": [[1.11, 2.23, 7.46], [1.33, 5.05, 7.46], [0.16, 0.65, 8.2], [2.28, 3.47, 8.2], [3.52, 1.95, 8.67], [3.77, 4.76, 8.67], [1.36, 3.89, 9.81], [1.08, 1.07, 9.82], [4.79, 5.14, 10.37], [2.51, 2.32, 10.38], [3.89, 3.47, 11.13], [3.41, 0.66, 11.13], [0.96, 5.1, 12.17], [1.47, 2.28, 12.16], [0.04, 3.41, 12.96], [2.39, 0.6, 12.96], [3.5, 4.67, 13.52], [3.8, 1.85, 13.52], [1.37, 1.04, 14.6], [1.07, 3.85, 14.6], [4.83, 2.29, 15.16], [2.47, 5.11, 15.16], [3.91, 0.6, 15.92], [3.38, 3.42, 15.92], [0.95, 2.25, 16.97], [1.48, 5.07, 16.97], [0.05, 0.56, 17.74], [2.38, 3.38, 17.74], [3.47, 1.8, 18.27], [3.82, 4.62, 18.27], [1.36, 3.79, 19.37], [1.07, 0.97, 19.37], [4.78, 5.07, 19.95], [2.52, 2.26, 19.96], [3.81, 3.43, 20.55], [3.48, 0.61, 20.55], [0.47, 0.72, 32.81], [3.71, 0.72, 30.26], [4.52, 2.14, 27.77], [0.42, 0.73, 25.28], [3.61, 0.75, 22.97], [0.47, 3.54, 32.81], [3.71, 3.54, 30.26], [4.52, 4.95, 27.77], [0.42, 3.55, 25.29], [3.6, 3.56, 22.98], [2.9, 2.13, 32.81], [1.28, 2.13, 30.26], [2.09, 3.55, 27.77], [2.84, 2.14, 25.35], [1.21, 2.16, 22.59], [2.9, 4.95, 32.81], [1.28, 4.95, 30.26], [2.09, 0.73, 27.77], [2.83, 4.96, 25.35], [1.14, 4.98, 22.61]], "largest_force_eV_per_A": 0.014}, "run_times": ["structure search with the learned potential PET-MAD and D3 (56 atoms): 129 s on 16 vCPUs (AMD EPYC).", "r²SCAN+rVV10 relaxation of a slab in our DFT code, 3 runs (20 to 56 atoms): 47 to 167 s each on 16 vCPUs (AMD EPYC, Intel Xeon).", "r²SCAN+rVV10 single point of a slab in our DFT code, 3 runs (20 to 56 atoms): 22 to 138 s each on 16 vCPUs (AMD EPYC, Intel Xeon)."]}